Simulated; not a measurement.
{"material": "amorphous Si₃₉Ge₃₁Te₃₀", "family": "selector and phase-change alloys", "design": {"base": "Ge", "second": "Si", "second_percent": 39, "third": "Te", "third_percent": 30, "fourth": null, "fourth_percent": 0}, "nominal_atomic_percent": {"Ge": 31.0, "Si": 39.0, "Te": 30.0}, "method": "One cell of this glass, which learned potentials quenched from the melt and DFT then relaxed. One cell's values scatter about the glass's. The melts were cooled under a load, which was chosen to bring six trial glasses near their measured densities. So fast a quench leaves more disorder than a real glass has, and the composition may really crystallise or unmix. VASP then calculated the cells in r²SCAN+rVV10 at one k-point, without spin. A cell counts as relaxed if no force is over 0.15 eV/Å. A learned potential proposes how the ions follow a strain or a field, and directions in which it slides are pinned. That can leave one cell's modulus a fifth too high. The moduli are Voigt's averages, an upper bound. Neighbours are counted within 0.4 Å of the sum of their covalent radii but not across four-membered rings, and their means are over the atoms. The mean bond length averages each kind of bond's median. The formation energy is from the elements' crystals and molecules, whose runs had their own cutoff and k-meshes, with no correction. The electrons' responses are plain r²SCAN's. The spectrum is of independent electrons on a finer mesh, with the empty bands raised by HSE06's shift. Tauc's line is fitted where α is 100,000 to 400,000 per cm. The index is at 1550 nm, from that spectrum alone. The index leaves out the defects' absorption, below the Tauc gap or under 0.25 eV in r²SCAN. A nearly gapless cell's index can be a fifth from the others'.", "check_against_measurements": {"summary": "Against measurements on chalcogenide films and glasses, this method's mean error, and its root-mean-square error in a change, were: density 3% low and 4% (32 cases, and 1 with no value); Young's modulus 14% low and 20% (32 cases); index 7% high and 11% (18 cases); dielectric constant κ 4% high and 24% (8 cases, and 2 with no value); Tauc gap 22% low and 29% (27 cases). Over amorphous materials of all sorts, they were 1% high and 2% for 50 bond lengths, and 1% high and 13% for 53 coordination numbers. Between like materials the Tauc gap did no better than predicting no change. There were too few cases to judge dielectric constant κ. No formation energy or thermal conductivity was compared.", "properties": {"density": {"bar": "met", "least_change_taken_as_resolved": "10%"}, "Young's modulus": {"bar": "missed, with an error in a change of 20%, against a bar of 13% and 44% for predicting no change", "least_change_taken_as_resolved": "22%"}, "refractive index": {"bar": "missed, with an error in a change of 11%, against a bar of 3.5% and 22% for predicting no change", "least_change_taken_as_resolved": "13%"}, "mean bond length": {"bar": "missed, with an error in a change of 2.7% among films, against a bar of 2% and 22% for predicting no change", "least_change_taken_as_resolved": "4%"}, "mean coordination number": {"bar": "missed, with an error in a change of 13% (15% among films), against a bar of 10% and 69% for predicting no change", "least_change_taken_as_resolved": "17%"}}, "failed": {"Tauc gap, between like materials": "an error in a change of 29%, against a bar of 9% and 24% for predicting no change"}}, "doubts": ["Its gap in r²SCAN is under 0.25 eV on the spectrum's finer mesh, and defect levels often inflate such a cell's ε∞, which here is 13.4."], "atoms_in_the_cell": {"Ge": 31, "Si": 39, "Te": 30}, "density_g_per_cm3": 4.383, "youngs_modulus_gpa": 49.917, "mean_coordination": 3.38, "mean_bond_length_angstrom": 2.475, "formation_energy_ev_per_atom": 0.113, "static_dielectric_constant": 16.646, "refractive_index": 4.177, "tauc_gap_ev": 0.742, "bulk_modulus_gpa": 31.132, "shear_modulus_gpa": 20.246, "electronic_dielectric_constant": 13.369, "hse06_gap_between_levels_at_gamma_ev": 0.864, "failures": [], "structure_from_the_learned_potential": {"cubic_cell_side_angstrom": 13.868, "positions_angstrom": {"Ge": [[3.029, 9.353, 13.744], [9.844, 8.877, 10.522], [8.585, 10.585, 11.733], [9.343, 6.762, 13.464], [9.224, 9.252, 6.332], [3.353, 3.103, 10.712], [13.157, 7.828, 12.955], [10.877, 6.151, 1.405], [1.782, 2.298, 0.988], [3.677, 12.662, 2.078], [11.704, 3.731, 12.434], [7.453, 12.344, 7.829], [0.439, 8.202, 2.887], [10.327, 8.526, 4.26], [6.15, 1.22, 4.361], [1.289, 4.116, 9.745], [13.465, 8.001, 6.667], [9.5, 2.868, 13.021], [9.411, 9.59, 2.271], [3.896, 12.825, 13.508], [13.614, 9.249, 8.768], [1.861, 6.673, 6.857], [11.464, 10.298, 9.279], [12.431, 8.01, 1.312], [0.149, 3.891, 2.199], [5.31, 9.319, 2.972], [7.133, 11.981, 10.27], [5.388, 0.799, 12.965], [7.165, 6.525, 4.522], [12.686, 9.139, 4.541], [11.481, 5.264, 10.441]], "Si": [[11.946, 11.409, 5.047], [7.146, 10.458, 6.303], [12.022, 4.112, 0.894], [8.492, 11.603, 2.998], [13.845, 5.805, 10.721], [9.679, 13.08, 0.058], [1.774, 13.208, 12.372], [3.229, 10.296, 2.206], [9.678, 13.086, 7.405], [0.201, 2.012, 9.978], [11.053, 7.234, 11.787], [9.237, 7.094, 7.454], [7.058, 0.354, 11.196], [10.347, 12.782, 3.796], [2.451, 0.759, 2.786], [7.024, 10.407, 13.553], [11.172, 0.164, 11.015], [12.769, 1.664, 11.875], [6.876, 1.794, 9.333], [9.173, 0.64, 12.186], [10.677, 0.783, 8.863], [13.138, 13.721, 1.471], [7.71, 12.344, 0.971], [0.993, 7.876, 10.268], [0.52, 11.448, 11.341], [10.88, 0.142, 1.81], [0.374, 0.857, 13.509], [10.599, 11.256, 12.856], [7.955, 8.455, 0.694], [0.272, 0.394, 3.506], [4.788, 10.737, 12.801], [5.194, 8.006, 4.944], [6.016, 7.496, 1.532], [6.593, 11.045, 4.108], [1.07, 9.268, 12.183], [12.033, 11.822, 11.114], [5.155, 12.859, 4.004], [10.752, 11.014, 7.072], [11.269, 10.02, 0.85]], "Te": [[6.745, 0.863, 1.345], [3.461, 12.253, 5.751], [9.878, 5.987, 3.834], [2.443, 0.58, 10.143], [13.475, 11.241, 1.383], [5.475, 3.888, 9.435], [5.787, 0.458, 7.421], [1.474, 4.105, 7.199], [12.732, 1.851, 7.874], [10.062, 2.599, 1.842], [9.165, 2.827, 9.048], [3.952, 3.085, 13.361], [1.187, 11.421, 8.862], [3.623, 6.094, 4.929], [7.796, 5.145, 6.614], [6.05, 5.182, 2.603], [3.712, 2.318, 4.263], [4.807, 10.774, 10.29], [4.212, 7.032, 13.687], [0.045, 5.845, 3.977], [5.329, 8.999, 7.201], [13.108, 2.531, 4.243], [13.826, 12.92, 5.618], [8.065, 7.262, 9.621], [7.756, 4.76, 12.793], [2.072, 10.043, 4.439], [3.129, 7.322, 9.111], [11.664, 6.183, 7.468], [0.817, 5.653, 13.109], [9.674, 0.734, 5.393]]}}, "structure_relaxed_by_dft": {"cubic_cell_side_angstrom": 13.956, "positions_angstrom": {"Ge": [[3.058, 9.521, 13.821], [9.952, 8.87, 10.595], [8.686, 10.559, 11.81], [9.406, 6.761, 13.528], [9.252, 9.308, 6.345], [3.281, 3.147, 11.092], [13.229, 7.88, 13.021], [10.928, 6.168, 1.407], [1.704, 2.258, 1.05], [3.759, 12.877, 1.975], [11.762, 3.716, 12.535], [7.538, 12.352, 7.841], [0.439, 8.304, 2.842], [10.398, 8.538, 4.293], [6.22, 1.276, 4.392], [1.32, 4.14, 9.845], [13.516, 8.084, 6.715], [9.558, 2.816, 13.084], [9.478, 9.594, 2.284], [4.112, 13.127, 13.496], [13.696, 9.312, 8.831], [1.809, 6.706, 6.905], [11.543, 10.346, 9.346], [12.492, 8.034, 1.3], [0.085, 3.818, 2.216], [5.339, 9.44, 2.938], [7.312, 11.898, 10.261], [5.605, 1.141, 12.891], [7.266, 6.675, 4.454], [12.755, 9.155, 4.549], [11.577, 5.223, 10.513]], "Si": [[12.012, 11.429, 5.086], [7.169, 10.532, 6.262], [12.047, 4.089, 0.918], [8.549, 11.615, 2.993], [13.941, 5.841, 10.832], [9.79, 13.111, 0.026], [1.839, 13.286, 12.526], [3.291, 10.5, 2.16], [9.764, 13.131, 7.443], [0.175, 2.05, 10.075], [11.159, 7.221, 11.848], [9.252, 7.171, 7.492], [7.177, 0.092, 11.307], [10.394, 12.787, 3.823], [2.439, 0.764, 2.854], [7.09, 10.479, 13.627], [11.302, 0.114, 11.081], [12.856, 1.644, 11.988], [6.946, 1.608, 9.501], [9.285, 0.565, 12.223], [10.745, 0.737, 8.928], [13.229, 13.758, 1.529], [7.829, 12.38, 0.951], [0.982, 7.935, 10.357], [0.557, 11.526, 11.462], [10.954, 0.067, 1.824], [0.351, 0.812, 13.634], [10.693, 11.269, 12.929], [8.024, 8.488, 0.668], [0.274, 0.338, 3.588], [4.837, 10.907, 12.891], [5.16, 8.091, 4.91], [6.052, 7.611, 1.502], [6.604, 11.171, 4.085], [1.074, 9.336, 12.281], [12.152, 11.855, 11.202], [5.207, 13.024, 3.929], [10.823, 11.054, 7.117], [11.337, 10.071, 0.869]], "Te": [[6.865, 0.77, 1.306], [3.41, 12.545, 5.647], [10.071, 5.955, 3.898], [2.437, 0.648, 10.342], [13.549, 11.292, 1.296], [5.494, 3.693, 9.807], [5.876, 0.407, 7.491], [1.559, 4.115, 7.281], [12.773, 1.91, 7.972], [10.108, 2.521, 1.856], [9.184, 2.753, 9.069], [3.631, 3.46, 13.758], [1.214, 11.476, 8.966], [3.485, 6.242, 4.841], [7.732, 5.293, 6.619], [6.026, 5.313, 2.608], [3.764, 2.397, 4.196], [4.928, 10.787, 10.38], [4.229, 7.184, 13.747], [0.107, 5.84, 3.907], [5.27, 9.164, 7.152], [13.122, 2.478, 4.274], [13.82, 13.002, 5.747], [8.086, 7.348, 9.665], [7.823, 4.727, 12.861], [2.088, 10.309, 4.375], [3.103, 7.394, 9.124], [11.714, 6.301, 7.584], [0.837, 5.74, 13.223], [9.619, 0.651, 5.393]]}}, "run_times": ["melt and quench on a learned NEP in LAMMPS, and an anneal on PET-MAD-S 1.6, 6 runs (100 atoms): 1,084 to 1,669 s each on 4 vCPUs (AMD EPYC).", "r²SCAN+rVV10 relaxation in VASP, 6 runs (100 atoms): 449 to 888 s each on 16 vCPUs (AMD EPYC, Intel Xeon).", "r²SCAN response to a field in VASP, 4 runs (100 atoms): 2,193 to 2,704 s each on 16 vCPUs (AMD EPYC).", "r²SCAN+rVV10 force constants in VASP, 4 runs (100 atoms): 330 to 732 s each on 16 vCPUs (AMD EPYC, Intel Xeon).", "r²SCAN+rVV10 elastic constants in VASP, 6 runs (100 atoms): 558 to 987 s each on 16 vCPUs (AMD EPYC, Intel Xeon).", "HSE06 levels in VASP, 4 runs (100 atoms): 73 to 186 s each on 16 vCPUs (AMD EPYC, Intel Xeon).", "r²SCAN optical spectrum in VASP, 4 runs (100 atoms): 384 to 585 s each on 16 vCPUs (AMD EPYC)."]}